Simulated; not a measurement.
{"formula": "Ag2SbTe2", "space_group": "P-1", "property": "relaxed structure and formation energy", "method": {"name": "r²SCAN+rVV10", "program": "dft"}, "notes": ["The values with spin–orbit coupling rest on a further run, with no atom moved. All the others leave it out.", "The hull is built from a list of measured and predicted phases of these elements, in the same method. Most of those were relaxed by a learned potential and then loosely by DFT, which in a few left the potential's cell as it was.", "In our tests the cohesive energies of 22 transition metals missed by 0.4 eV per atom on average, and a compound carries its elements' errors in proportion.", "A label such as Ag1 counts that element's sites, in the structure's order.", "The formation energy is relative to fcc Ag, rhombohedral Sb and trigonal Te.", "Our list of phases has no other structure of this formula, so none was compared.", "r²SCAN+rVV10 puts Cu's and Ag's filled d levels too high, so such a compound's gap is typically 0.6 to 1.1 eV too narrow, and can close."], "caution": "Some of these results are doubtful; see the notes after them.", "values": {"formation_energy_eV_per_atom": -0.013, "energy_above_hull_meV_per_atom": 80, "cohesive_energy_eV_per_atom": 2.84, "band_gap_eV": 0.0, "states_at_fermi_level_per_eV_per_atom": 0.009, "unenhanced_sommerfeld_coefficient_mJ_per_K2_per_mol_of_atoms": 0.02, "density_g_per_cm3": 7.0, "volume_Å3_per_atom": 28.11, "magnetic_order": "none", "formation_energy_with_spin_orbit_eV_per_atom": -0.008, "band_gap_with_spin_orbit_eV": 0.0, "states_at_fermi_level_with_spin_orbit_per_eV_per_atom": 0.011, "dimensions_of_bonding": 3, "is_polar": false, "nearest_neighbours_Å": {"Ag–Te": 2.74, "Sb–Te": 2.82, "Ag–Ag": 2.85}, "neighbours": {"Ag1": "4 Te at 2.74 to 2.98 Å, 3 Ag (1 at 2.85, 1 at 2.98 and 1 at 3.04 Å) and 1 Sb at 3.42 Å", "Ag2": "5 Ag at 2.85 to 3.04 Å and 4 Te (2 at 2.90, 1 at 3.10 and 1 at 3.13 Å)", "Sb": "2 Te at 2.82 and 2.86 Å, 1 Sb at 2.98 Å and 1 Ag at 3.42 Å [1 more Te at 3.80 Å]", "Te1": "1 Sb at 2.86 Å and 5 Ag at 2.90 to 3.10 Å", "Te2": "3 Ag (1 at 2.74, 1 at 2.79 and 1 at 3.13 Å) and 1 Sb at 2.82 Å"}, "lowest_mixture_of_other_formulas": [{"formula": "Ag2Te", "space_group": "P2_1/c", "share_of_atoms": 0.6, "formation_energy_eV_per_atom": -0.081, "structure_is_from": "the Materials Project"}, {"formula": "Sb8Te9", "space_group": "R-3m", "share_of_atoms": 0.378, "formation_energy_eV_per_atom": -0.115}, {"formula": "Sb", "share_of_atoms": 0.022}], "energy_above_that_mixture_meV_per_atom": 80}, "structure": {"cell": {"a": 4.699, "b": 6.902, "c": 9.862, "alpha": 101.41, "beta": 103.29, "gamma": 109}, "sites": [["Ag", "2i", -0.0151, 0.173, 0.3243], ["Ag", "2i", 0.3267, 0.6413, 0.5056], ["Sb", "2i", 0.2712, 0.5648, 0.9072], ["Te", "2i", 0.2003, 0.2668, 0.6426], ["Te", "2i", 0.64, 0.9169, 0.8334]], "relaxed_in": "r²SCAN+rVV10", "before_relaxation": {"source": "a calculated one from the Alexandria database", "space_group": "P-1", "cell": {"a": 4.664, "b": 7.287, "c": 9.79, "alpha": 107.06, "beta": 90.4, "gamma": 108.04}, "sites": [["Ag", "2i", 0.0385, 0.0814, 0.3541], ["Ag", "2i", 0.3215, 0.6421, 0.5052], ["Sb", "2i", 0.3123, 0.6283, 0.9663], ["Te", "2i", 0.1685, 0.3335, 0.6571], ["Te", "2i", 0.4726, 0.9356, 0.8059]]}}, "notes_on_the_results": {"notes": ["DFT reaches this structure both by itself and after a learned potential has taken the relaxation's first steps. No distortion of lower symmetry was looked for, except any that an order of spins or orbitals brings, so the crystal may be unstable against one.", "The states at the Fermi level are averaged over about 0.1 eV. The mesh of k-points doesn't resolve so few, so they and the Sommerfeld coefficient are only rough.", "The crystal's relaxation moved far from the starting structure.", "Through its 4 Te, Ag1 shares edges with 3 Ag, and corners with 6 Ag (Ag–Te–Ag 60 to 162°). Through its 4 Te, Ag2 shares edges with 4 Ag, and corners with 6 Ag (Ag–Te–Ag 60 to 162°). That count leaves out Sb.", "No moments survive from a start with parallel spins.", "Any gap is under 0.05 eV, as the valence and conduction bands touch or nearly do. They are at most 0.04 eV apart.", "With spin–orbit coupling it has no gap, as the valence and conduction bands touch."], "on_the_method": {"known_error": "On compounds with a large volume per atom in our tests, it missed measured formation enthalpies by 0.06 eV per atom and volumes by 1.7% on average. Its competing phases and elements may have used any of our builds. Put on one zero, their energies agreed within 0.13 meV per atom in nine of ten, but about one magnetic run in fifty ended in another state."}}, "run_times": {"relaxation_and_ground_state": ["The learned potential PET-MAD, first guess at the structure, which DFT may not use (10 atoms): 19 s on 4 vCPUs (AMD EPYC).", "r²SCAN+rVV10 single point (10 atoms, 30 k-points, spin-polarised): 16 s on 4 vCPUs (AMD EPYC).", "r²SCAN+rVV10 single point, 4 runs (10 atoms): from 10 s (36 k-points, spin-polarised) to 16 s (192 k-points) on 16 vCPUs (AMD EPYC), summing to 53 s.", "r²SCAN+rVV10 relaxation, 5 runs (10 atoms): from 17 s (90 k-points, 6 steps) to 2.7 min (162 k-points, 26 steps) on 16 vCPUs (AMD EPYC), summing to 5.0 min.", "r²SCAN+rVV10 single point with band energies, 4 runs (10 atoms, 100 k-points): from 9 s (bands at 15 k-points) to 18 s (bands at 276 k-points) on 16 vCPUs (AMD EPYC), summing to 50 s.", "r²SCAN+rVV10 single point with density of states (10 atoms, 90 k-points, 720-point k-mesh for the density of states): 16 s on 16 vCPUs (AMD EPYC).", "r²SCAN+rVV10+SOC single point with density of states (10 atoms, 90 k-points, 720-point k-mesh for the density of states): 91 s on 16 vCPUs (AMD EPYC).", "r²SCAN+rVV10+SOC single point with band energies (10 atoms, 90 k-points, bands at 13 k-points): 26 s on 16 vCPUs (AMD EPYC).", "Together these used 2.4 vCPU-hours."]}}